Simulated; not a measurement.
{"formula": "YVF5", "space_group": "C2/c", "property": "phonon spectrum", "method": {"name": "harmonic phonons by finite displacements in r²SCAN+U", "program": "The DFT code for the forces and phonopy 4.13 for the interpolation, with our own scripts for the force constants and sums", "known_error": "In our tests of r²SCAN on magnetic insulators, mostly with a U, the highest optical frequency at Γ, without any longitudinal shift, was typically 1% from the measured one and at worst 35% (17 crystals), and the entropy, which lacks the spins' part, up to 22% too low (4)."}, "notes": ["The force constants are from frozen waves at 6 distinct wavevectors, on a superlattice that is at least 11 Å across.", "The LO–TO splitting is from Born charges and ε∞ found by perturbation theory with PBEsol+U, on the crystal as relaxed in PBEsol+U, with a U of 2.4 eV on V, so the longitudinal modes and the highest frequency are less sure than the rest.", "The optical frequencies at Γ are without the shift of the longitudinal modes.", "The sums over the modes are given whether or not the crystal survives to each temperature, and leave out anharmonicity, thermal expansion and the spins' part.", "An instability between the calculated wavevectors could be missed, as could a weak one to a uniform strain.", "The Debye temperature is that of a Debye spectrum with the same mean frequency, and can lie far from the usual one, which rests on the sound waves.", "The dispersion's lines are in the reciprocal axes of the conventional cell, and run from Γ up to the wave that doubles the primitive cell. A point with * is interpolated, which is least sure for the lowest branches, and can make a real mode imaginary. At ζ = 0 the longitudinal modes have their shift for that direction.", "Wavevectors q are in the reciprocal axes of the conventional cell.", "The remaining notes are on the crystal's structure and ground state.", "In our tests on five chlorides and bromides, the gap in r²SCAN with a U was up to 1.5 eV too narrow. We have tested no fluoride, whose gap may be several eV too narrow.", "r²SCAN+U can choose the wrong magnetic order, or give one to a crystal that really has none."], "caution": "The crystal's structure or ground state is in some doubt; see the notes after the results.", "values": {"has_imaginary_modes": false, "highest_frequency_cm-1": 626, "optical_frequencies_at_gamma_cm-1": [48, 64, 85, 113, 117, 121, 127, 147, 154, 164, 170, 178, 184, 187, 199, 204, 220, 224, 236, 237, 259, 266, 267, 273, 284, 311, 321, 372, 380, 386, 415, 434, 434, 476, 487, 508, 546, 547, 550], "highest_longitudinal_frequency_at_gamma_cm-1": 626, "frequencies_at_zone_boundary_cm-1": {"q = (1/2, 1/2, 0)": [34, 78, 78, 89, 95, 107, 113, 114, 126, 138, 148, 149, 154, 160, 166, 172, 175, 183, 189, 219, 229, 237, 245, 253, 256, 275, 285, 310, 313, 324, 368, 387, 414, 426, 427, 448, 487, 496, 511, 548, 566, 571], "q = (1, 0, 0)": [46, 55, 66, 85, 91, 109, 120, 121, 122, 130, 143, 152, 158, 168, 169, 173, 179, 185, 191, 200, 208, 236, 253, 260, 267, 267, 270, 285, 328, 367, 380, 384, 387, 415, 437, 461, 477, 487, 508, 545, 547, 573], "q = (1/2, 1/2, 1/2)": [70, 88, 88, 95, 99, 100, 109, 109, 133, 136, 140, 146, 152, 154, 171, 178, 186, 192, 207, 211, 221, 235, 247, 248, 256, 267, 300, 306, 309, 312, 382, 382, 410, 415, 434, 444, 488, 489, 523, 550, 555, 572], "q = (0, 0, 1/2)": [73, 73, 76, 76, 83, 83, 95, 95, 122, 122, 146, 146, 165, 165, 182, 182, 202, 202, 208, 208, 229, 229, 259, 259, 266, 266, 289, 289, 309, 309, 374, 374, 421, 421, 428, 428, 488, 488, 550, 550, 560, 560], "q = (1, 0, 1/2)": [84, 84, 93, 93, 113, 113, 121, 121, 133, 133, 143, 143, 156, 156, 161, 161, 178, 178, 189, 189, 215, 215, 254, 254, 269, 269, 308, 308, 324, 324, 374, 374, 412, 412, 435, 435, 489, 489, 523, 523, 575, 575]}, "dispersion_cm-1": {"(ζ, 0, 0)": {"ζ = 0": [0, 0, 0, 48, 64, 85, 113, 117, 122, 127, 147, 154, 164, 170, 178, 184, 187, 199, 207, 220, 236, 237, 240, 259, 266, 267, 273, 284, 311, 321, 372, 380, 386, 415, 434, 434, 476, 508, 546, 547, 550, 626], "ζ = 1/2*": [35, 39, 51, 85, 92, 93, 111, 117, 126, 134, 137, 142, 158, 161, 165, 181, 183, 195, 206, 213, 224, 232, 254, 260, 267, 269, 285, 292, 316, 326, 377, 380, 387, 415, 437, 440, 492, 505, 508, 531, 562, 609], "ζ = 1": [46, 55, 66, 85, 91, 109, 120, 121, 122, 130, 143, 152, 158, 168, 169, 173, 179, 185, 191, 200, 208, 236, 253, 260, 267, 267, 270, 285, 328, 367, 380, 384, 387, 415, 437, 461, 477, 487, 508, 545, 547, 573]}, "(0, ζ, 0)": {"ζ = 0": [0, 0, 0, 48, 64, 85, 113, 118, 121, 127, 154, 163, 164, 170, 178, 184, 187, 200, 204, 220, 224, 237, 239, 265, 266, 267, 273, 284, 311, 326, 372, 380, 415, 434, 434, 476, 487, 503, 508, 546, 550, 554], "ζ = 1/2*": [61, 65, 79, 89, 94, 95, 112, 119, 124, 125, 145, 156, 159, 167, 177, 179, 187, 188, 195, 209, 209, 233, 239, 250, 257, 260, 275, 316, 316, 342, 368, 390, 414, 427, 428, 473, 493, 494, 511, 535, 544, 569], "ζ = 1": [46, 55, 66, 85, 91, 109, 120, 121, 122, 130, 143, 152, 158, 168, 169, 173, 179, 185, 191, 200, 208, 236, 253, 260, 267, 267, 270, 285, 328, 367, 380, 384, 387, 415, 437, 461, 477, 487, 508, 545, 547, 573]}, "(0, 0, ζ)": {"ζ = 0": [0, 0, 0, 48, 64, 85, 117, 117, 127, 142, 147, 154, 164, 174, 178, 184, 187, 199, 209, 220, 234, 236, 237, 259, 266, 267, 273, 305, 313, 321, 372, 386, 410, 415, 434, 434, 476, 499, 546, 547, 550, 567], "ζ = 1/4*": [37, 48, 58, 69, 71, 83, 105, 113, 114, 143, 145, 149, 156, 173, 176, 183, 195, 208, 212, 217, 218, 239, 242, 262, 265, 267, 276, 302, 311, 315, 371, 380, 414, 419, 431, 432, 480, 496, 548, 550, 551, 565], "ζ = 1/2": [73, 73, 76, 76, 83, 83, 95, 95, 122, 122, 146, 146, 165, 165, 182, 182, 202, 202, 208, 208, 229, 229, 259, 259, 266, 266, 289, 289, 309, 309, 374, 374, 421, 421, 428, 428, 488, 488, 550, 550, 560, 560]}}, "density_of_states": {"bin_width_cm-1": 40, "percent_of_modes": [0, 6, 13, 12, 13, 9, 10, 7, 1, 5, 7, 2, 6, 5, 3, 0]}, "mean_frequency_cm-1": 263, "mean_frequency_by_element_cm-1": {"Y": 198, "V": 271, "F": 275}, "debye_temperature_of_the_mean_frequency_K": 505, "widest_gap_cm-1": 0, "zero_point_energy_meV_per_atom": 49.0, "vibrational_free_energy_meV_per_atom": {"50 K": 49, "100 K": 46, "200 K": 33, "298 K": 11, "600 K": -96, "1000 K": -295}, "vibrational_entropy_J_per_K_mol_atoms": {"50 K": 2.0, "100 K": 7.3, "200 K": 17.5, "298 K": 25.5, "600 K": 41.4, "1000 K": 53.8}, "isochoric_heat_capacity_J_per_K_mol_atoms": {"50 K": 4.5, "100 K": 11.0, "200 K": 18.3, "298 K": 21.3, "600 K": 23.9, "1000 K": 24.6}, "isochoric_specific_heat_at_298_K_J_per_g_K": 0.635, "mean_on_site_force_constant_N_per_m": {"Y": 270, "V": 265, "F": 113}, "rms_displacement_along_one_axis_at_298_K_Å": {"Y": 0.076, "V": 0.076, "F": 0.133}, "rms_displacement_along_one_axis_at_0_K_Å": {"Y": 0.036, "V": 0.041, "F": 0.07}, "rms_displacement_by_axis_at_298_K_Å": {"Y": {"a": 0.072, "b": 0.079, "c": 0.079}, "V": {"a": 0.074, "b": 0.077, "c": 0.079}, "F": {"a": 0.133, "b": 0.13, "c": 0.135}}}, "structure": {"cell": {"a": 9.117, "b": 6.698, "c": 7.598, "beta": 114.3}, "sites": [["Y", "4e", 0, 0.45, 0.25], ["V", "4a", 0, 0, 0], ["F", "4e", 0, 0.1168, 0.25], ["F", "8f", 0.0082, 0.314, 0.9648], ["F", "8f", 0.245, 0.0271, 0.627]], "relaxed_in": "r²SCAN+U (U = 1 eV on V)", "starting_structure": "a calculated one from the Alexandria database"}, "ground_state": {"method": "r²SCAN+U", "program": "dft", "energy_above_hull_meV_per_atom": 69, "magnetic_order": "antiferromagnetic", "kind_of_order_is_decided_in_this_method": false}, "notes_on_the_results": {"notes": ["The zone's boundary is listed only where a wave doubles the cell. The softest mode there has 100% of its kinetic energy on F. F moves furthest.", "The spectrum has no gap wider than 6 cm⁻¹.", "The forces are those of its calculated antiferromagnetic order at 0 K.", "The remaining notes are on the crystal's structure and ground state.", "The magnetic order is undecided, since the lowest states are too close to rank with confidence.", "The gap depends on the order: in r²SCAN+U and on the same k-points, another state, with a net moment of 3.0 μB per formula unit, has a gap that is 0.31 eV narrower."]}, "run_times": {"this_property": ["r²SCAN+U single point, 108 runs (spin-polarised): from 12 s (14 atoms, 96 k-points) to 46 s (28 atoms, 48 k-points) on 16 vCPUs, summing to 56 min.", "PBEsol+U single point (14 atoms, 48 k-points, spin-polarised): 11 s on 4 vCPUs (AMD EPYC).", "PBEsol+U single point (14 atoms, 192 k-points, spin-polarised): 15 s on 16 vCPUs (AMD EPYC).", "PBEsol+U relaxation (14 atoms, 48 k-points, spin-polarised, 5 steps): 13 s on 16 vCPUs (AMD EPYC).", "PBEsol+U single point with band energies, 2 runs (14 atoms, 192 k-points, spin-polarised): 14 s (bands at 37 k-points) and 24 s (bands at 169 k-points) on 16 vCPUs (AMD EPYC).", "PBEsol+U DFPT permittivity and Born charges with their ground state (14 atoms, 75 k-points, further k-points of its own for the field's response, spin-polarised): 37 s on 16 vCPUs (AMD EPYC).", "phonopy, phonon spectrum and thermal properties from given force constants (14 atoms): 5 s on 4 vCPUs (AMD EPYC).", "phonopy, phonon density of states from given force constants (14 atoms): 3 s on 4 vCPUs (AMD EPYC).", "phonopy, phonon dispersion from given force constants (14 atoms): 2 s on 4 vCPUs (AMD EPYC).", "Together these used 16 vCPU-hours."]}}